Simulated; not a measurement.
{"formula": "Sm2O3", "space_group": "Ia-3", "property": "Bader charges", "method": {"name": "r²SCAN, with Bader's analysis of the density", "program": "our DFT code", "known_error": "In our tests on ten compounds of lanthanides with 4f in the core, our DFT code's charge on the lanthanide was 0.03 to 0.08 e higher than VASP's, and no other element's differed by more."}, "notes": ["A Bader charge is not an oxidation state: in a salt it's usually smaller, and in an alloy it also counts how the atoms share the space.", "Our own script averages the atoms' charges, and gives any maximum of the density on a bond between two like atoms of a non-metal or metalloid to those atoms.", "The remaining notes are on the crystal's structure and ground state.", "Sm is calculated as trivalent, with its 4f electrons held in the core, so their moment and levels are left out. Its PAW file is pslibrary's, regenerated with an added f projector that was set by agreement with VASP.", "Sm's empty 4f level may really lie below the conduction band, and narrow the gap.", "The gap in r²SCAN is usually too narrow, unless a real 4f level lies inside it."], "structure": {"cell": {"a": 10.933}, "sites": [["Sm", "8a", 0, 0, 0], ["Sm", "24d", 0.2814, 0, 0.25], ["O", "48e", 0.0998, 0.1408, 0.6289]], "relaxed_in": "r²SCAN", "starting_structure": "a calculated one from the Materials Project"}, "values": {"mean_charges_e": {"Sm": 2.16, "O": -1.44}, "mean_basin_volumes_Å3": {"Sm": 16.3, "O": 16.3}}, "ground_state": {"method": "r²SCAN", "program": "our DFT code", "energy_above_hull_meV_per_atom": 0, "magnetic_order_without_4f_moments": "none"}, "run_times": {"this_property": ["Our DFT code, r²SCAN single point with Bader charges (40 atoms, 4×4×4 k-mesh): 18 s on 16 vCPUs (AMD EPYC)."]}}